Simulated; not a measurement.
{"formula": "Ta4Nb4V", "space_group": "I4/mmm", "property": "plasma frequency and Fermi velocity", "method": {"name": "r²SCAN", "program": "The DFT code and BoltzTraP2 26.3.1", "known_error": "In our tests on 28 metals, its plasma frequencies missed the measured ones by 13% in the median and were mostly too high, most of all in the magnets Fe and FeSn, at 1.7 and 2.6 times the measured."}, "notes": ["The sums over the Fermi surface are at 300 K, without spin–orbit coupling. The plasma frequency is Drude's, unscreened. All electrons are taken to have one mean free path λ, which isn't calculated. Correlations that make electrons heavier are left out.", "These are the figures of the magnetic order that is given, and can change much with that order.", "The remaining notes are on the crystal's structure and ground state.", "r²SCAN can give a metal moments that are too large, or that the real one lacks, and can choose the wrong order."], "caution": "Some of these results are doubtful; see the notes after them.", "structure": {"cell": {"a": 9.828, "c": 3.292}, "sites": [["Ta", "8h", 0.3369, 0.3369, 0], ["Nb", "8i", 0.3313, 0, 0], ["V", "2a", 0, 0, 0]], "relaxed_in": "r²SCAN", "starting_structure": "a calculated one from the Alexandria database"}, "values": {"plasma_frequency_eV": 5.08, "rms_fermi_velocity_1e5_m_per_s": 3.99, "resistivity_times_mean_free_path_1e-16_ohm_m2": 8.34, "lowest_plasma_frequency_eV": 4.3, "highest_plasma_frequency_eV": 6.37, "resistivity_times_mean_free_path_along_best_axis_1e-16_ohm_m2": 5.28, "resistivity_times_mean_free_path_along_worst_axis_1e-16_ohm_m2": 11.7}, "ground_state": {"method": "r²SCAN", "program": "dft", "energy_above_hull_meV_per_atom": 28, "magnetic_order": "antiferromagnetic"}, "notes_on_the_results": {"notes": ["The plasma frequency is 4.30 eV in the ab plane and 6.37 along c, with a root mean square of 5.08. On their own k-mesh, these sums have 1.10 states per eV and atom at the Fermi level.", "The resistivity times λ is 11.7 × 10⁻¹⁶ Ω m² in the ab plane and 5.28 along c, with a harmonic mean of 8.34.", "A check of the slopes at some points suggests that the interpolation makes the plasma frequency about 4% too low."]}, "run_times": {"this_property": ["r²SCAN single point with band energies, 55 runs (18 atoms, 288 k-points, spin-polarised): from 52 s (bands at 88 k-points) to 2.4 min (bands at 394 k-points) on 16 vCPUs (AMD EPYC), summing to 90 min.", "BoltzTraP2, band interpolation and Boltzmann transport, 4 runs (18 atoms): from 7 s (42 bands, 88 irreducible k-points) to 26 s (40 bands, 1,507 irreducible k-points) on 4 vCPUs (AMD EPYC), summing to 54 s.", "BoltzTraP2, band interpolation and Boltzmann transport, 2 runs (18 atoms, 42 bands): 67 s (4,181 irreducible k-points) and 6.5 min (12,202 irreducible k-points) on 32 vCPUs (AMD EPYC).", "Together these used 28 vCPU-hours."]}}